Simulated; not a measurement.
{"series": "AlN with n La on cation sites, in a cell of 48 formula units, as a film at -3% strain", "what_changes": "the number n", "about": "These values are gathered from the members' own records, and the series may have further members that aren't given here. A pair of members is compared in the methods that have both. The methods disagree on it if two put it in opposite orders, each by more than any stated margin, and it's otherwise too close to tell if one is within that margin. Signs are counted likewise. A percentage is null where the mean size is within the margin. Agreement between methods doesn't show that they're right.", "quantities": [{"quantity": "the wurtzite phase's gap, in eV", "methods_and_checks": ["DFT, from structures that the learned potential PET-MAD proposed. Each semilocal functional has its own relaxations, and any other method is a single point on those of r²SCAN+rVV10. A film is a bulk cell, strained from its own composition's stress-free wurtzite phase. The gap counts a defect's level. The nearest checks against measurements follow. The HSE06 gap, against AlScN, AlBN, AlYN and ZnMgO films: 12% off on 13 values (mark 10%); the changes are 39% off; 7 of 8 go the right way. This missed our marks."], "members": [{"member": "n = 0 (Al48N48)", "r²SCAN+rVV10": 5.31, "r²SCAN": 5.32, "PBEsol": 4.49, "LDA": 4.72, "HSE06": 6.08, "G₀W₀@r²SCAN": 6.89}, {"member": "n = 4 (Al44La4N48)", "r²SCAN+rVV10": 3.44, "r²SCAN": 3.47, "PBEsol": 2.8, "LDA": 2.93, "HSE06": 4.3}, {"member": "n = 8 (Al40La8N48)", "r²SCAN+rVV10": 2.81, "r²SCAN": 2.83, "PBEsol": 2.24, "LDA": 2.33, "HSE06": 3.62}, {"member": "n = 16 (Al32La16N48)", "r²SCAN+rVV10": 2.29, "r²SCAN": 2.31, "PBEsol": 1.85, "LDA": 1.89, "HSE06": 3.05}], "agreement": {"margin": 0.03, "all methods": {"on_each_member's_sign": {"agree": 4, "disagree": 0}, "on_each_pair's_order": {"agree": 6, "disagree": 0}}, "r²SCAN against r²SCAN+rVV10": {"on_each_member's_sign": {"agree": 4, "disagree": 0}, "on_each_pair's_order": {"agree": 6, "disagree": 0}, "mean_difference": 0.02, "mean_absolute_difference_as_percent_of_the_mean_size": 0.6, "mean_absolute_difference_in_changes_between_members_as_percent_of_their_mean_size": 0.6}, "PBEsol against r²SCAN+rVV10": {"on_each_member's_sign": {"agree": 4, "disagree": 0}, "on_each_pair's_order": {"agree": 6, "disagree": 0}, "mean_difference": -0.617, "mean_absolute_difference_as_percent_of_the_mean_size": 17.8, "mean_absolute_difference_in_changes_between_members_as_percent_of_their_mean_size": 12.5}, "LDA against r²SCAN+rVV10": {"on_each_member's_sign": {"agree": 4, "disagree": 0}, "on_each_pair's_order": {"agree": 6, "disagree": 0}, "mean_difference": -0.495, "mean_absolute_difference_as_percent_of_the_mean_size": 14.3, "mean_absolute_difference_in_changes_between_members_as_percent_of_their_mean_size": 6.2}, "HSE06 against r²SCAN+rVV10": {"on_each_member's_sign": {"agree": 4, "disagree": 0}, "on_each_pair's_order": {"agree": 6, "disagree": 0}, "mean_difference": 0.8, "mean_absolute_difference_as_percent_of_the_mean_size": 23.1, "mean_absolute_difference_in_changes_between_members_as_percent_of_their_mean_size": 3.5}}}, {"quantity": "the barrier to uniform reversal by the layered hexagonal structure, in meV per formula unit", "methods_and_checks": ["DFT, from structures that the learned potential PET-MAD proposed. Each semilocal functional has its own relaxations, and any other method is a single point on those of r²SCAN+rVV10. A film is a bulk cell, strained from its own composition's stress-free wurtzite phase. A barrier is its top over the starting state, so it leaves out the larger climb from any lower structure on the way. Barriers have no measured values. The nearest checks against measurements follow, for r²SCAN+rVV10. The steepest slope of a uniform reversal's energy against its polarisation, in stress-free cells, against alloy films' coercive fields: 4.0 times as large on 9 values (mark 50%). This missed our marks. In clamped AlScN it's 6 times. Films switch by nuclei and moving walls. That slope's relative changes, against those of coercive fields: the changes are 39% off; 12 of 14 go the right way. This met our marks."], "members": [{"member": "n = 0 (Al48N48)", "r²SCAN+rVV10": 707.7, "r²SCAN": 707.1, "PBEsol": 664.0, "LDA": 685.1, "HSE06": 700.5, "RPA@r²SCAN": 699.9}, {"member": "n = 4 (Al44La4N48)", "note": "Its own record lists a doubt. In r²SCAN the band by the layered hexagonal structure settled on another way than in r²SCAN+rVV10, so its top (544.2 meV per formula unit) isn't counted as this route's barrier.", "r²SCAN+rVV10": 581.7, "PBEsol": 561.2, "LDA": 581.5, "HSE06": 574.5}, {"member": "n = 8 (Al40La8N48)", "r²SCAN+rVV10": 498.7, "r²SCAN": 482.9, "PBEsol": 480.4, "LDA": 499.5, "HSE06": 491.8}, {"member": "n = 16 (Al32La16N48)", "note": "No value, as the reversed state had 1 of its 24 columns turn back."}], "agreement": {"margin": 2.0, "all methods": {"on_each_member's_sign": {"agree": 3, "disagree": 0}, "on_each_pair's_order": {"agree": 3, "disagree": 0}}, "PBEsol against r²SCAN+rVV10": {"on_each_member's_sign": {"agree": 3, "disagree": 0}, "on_each_pair's_order": {"agree": 3, "disagree": 0}, "mean_difference": -27.5, "mean_absolute_difference_as_percent_of_the_mean_size": 4.6, "mean_absolute_difference_in_changes_between_members_as_percent_of_their_mean_size": 12.2}, "LDA against r²SCAN+rVV10": {"on_each_member's_sign": {"agree": 3, "disagree": 0}, "on_each_pair's_order": {"agree": 3, "disagree": 0}, "mean_difference": -7.33, "mean_absolute_difference_as_percent_of_the_mean_size": 1.3, "mean_absolute_difference_in_changes_between_members_as_percent_of_their_mean_size": 11.2}, "HSE06 against r²SCAN+rVV10": {"on_each_member's_sign": {"agree": 3, "disagree": 0}, "on_each_pair's_order": {"agree": 3, "disagree": 0}, "mean_difference": -7.1, "mean_absolute_difference_as_percent_of_the_mean_size": 1.2, "mean_absolute_difference_in_changes_between_members_as_percent_of_their_mean_size": 0.1}, "r²SCAN against r²SCAN+rVV10": {"on_each_member's_sign": {"agree": 2, "disagree": 0}, "on_each_pair's_order": {"agree": 1, "disagree": 0}, "mean_difference": -8.2, "mean_absolute_difference_as_percent_of_the_mean_size": 1.4, "mean_absolute_difference_in_changes_between_members_as_percent_of_their_mean_size": 7.3}}}, {"quantity": "the barrier on the lowest free path found, in meV per formula unit", "methods_and_checks": ["DFT, from structures that the learned potential PET-MAD proposed. Each semilocal functional has its own relaxations, and any other method is a single point on those of r²SCAN+rVV10. A film is a bulk cell, strained from its own composition's stress-free wurtzite phase. A barrier is its top over the starting state, so it leaves out the larger climb from any lower structure on the way. On a free path the rows of atoms needn't reverse in step, so its barrier depends on the cell's size. The main method is r²SCAN+rVV10. The other methods have only the saddle that is highest in the main one. Barriers have no measured values. The nearest checks against measurements follow, for r²SCAN+rVV10. The steepest slope of a uniform reversal's energy against its polarisation, in stress-free cells, against alloy films' coercive fields: 4.0 times as large on 9 values (mark 50%). This missed our marks. In clamped AlScN it's 6 times. Films switch by nuclei and moving walls. That slope's relative changes, against those of coercive fields: the changes are 39% off; 12 of 14 go the right way. This met our marks."], "members": [{"member": "n = 0 (Al48N48)", "r²SCAN+rVV10": 110.5, "r²SCAN": 105.8, "PBEsol": 108.6, "LDA": 113.0, "HSE06": 106.9}, {"member": "n = 4 (Al44La4N48)", "r²SCAN+rVV10": 58.5, "r²SCAN": 52.0, "PBEsol": 61.2, "LDA": 64.6, "HSE06": 52.3}, {"member": "n = 8 (Al40La8N48)", "r²SCAN+rVV10": 52.5, "r²SCAN": 49.2, "PBEsol": 52.1, "LDA": 53.9, "HSE06": 49.6}, {"member": "n = 16 (Al32La16N48)", "note": "No value, for a reason that its own record gives."}], "agreement": {"margin": 2.0, "all methods": {"on_each_member's_sign": {"agree": 3, "disagree": 0}, "on_each_pair's_order": {"agree": 3, "disagree": 0}}, "r²SCAN against r²SCAN+rVV10": {"on_each_member's_sign": {"agree": 3, "disagree": 0}, "on_each_pair's_order": {"agree": 3, "disagree": 0}, "mean_difference": -4.83, "mean_absolute_difference_as_percent_of_the_mean_size": 6.5, "mean_absolute_difference_in_changes_between_members_as_percent_of_their_mean_size": 5.5}, "PBEsol against r²SCAN+rVV10": {"on_each_member's_sign": {"agree": 3, "disagree": 0}, "on_each_pair's_order": {"agree": 3, "disagree": 0}, "mean_difference": 0.133, "mean_absolute_difference_as_percent_of_the_mean_size": 2.3, "mean_absolute_difference_in_changes_between_members_as_percent_of_their_mean_size": 7.9}, "LDA against r²SCAN+rVV10": {"on_each_member's_sign": {"agree": 3, "disagree": 0}, "on_each_pair's_order": {"agree": 3, "disagree": 0}, "mean_difference": 3.33, "mean_absolute_difference_as_percent_of_the_mean_size": 4.5, "mean_absolute_difference_in_changes_between_members_as_percent_of_their_mean_size": 8.1}, "HSE06 against r²SCAN+rVV10": {"on_each_member's_sign": {"agree": 3, "disagree": 0}, "on_each_pair's_order": {"agree": 3, "disagree": 0}, "mean_difference": -4.23, "mean_absolute_difference_as_percent_of_the_mean_size": 5.7, "mean_absolute_difference_in_changes_between_members_as_percent_of_their_mean_size": 5.7}}}, {"quantity": "the polarisation that reverses by the layered hexagonal structure, in μC/cm²", "methods_and_checks": ["DFT, from structures that the learned potential PET-MAD proposed. Each semilocal functional has its own relaxations, and any other method is a single point on those of r²SCAN+rVV10. A film is a bulk cell, strained from its own composition's stress-free wurtzite phase. The nearest checks against measurements follow, for r²SCAN+rVV10. The polarisation, against the remanent one of AlScN, AlBN, AlYN, AlGdN, GaScN and ZnMgO films: 7% off on 15 values (mark 10%); the changes are 37% off; 6 of 6 go the right way. This met our marks."], "members": [{"member": "n = 0 (Al48N48)", "r²SCAN+rVV10": 149.8, "r²SCAN": 149.4, "PBEsol": 149.0, "LDA": 151.7}, {"member": "n = 4 (Al44La4N48)", "r²SCAN+rVV10": 141.9, "r²SCAN": 141.3, "PBEsol": 141.2, "LDA": 143.7}, {"member": "n = 8 (Al40La8N48)", "r²SCAN+rVV10": 136.1, "r²SCAN": 135.4, "PBEsol": 135.6, "LDA": 138.1}, {"member": "n = 16 (Al32La16N48)", "note": "No value, as the reversed state had 1 of its 24 columns turn back."}], "agreement": {"margin": 0.3, "all methods": {"on_each_member's_sign": {"agree": 3, "disagree": 0}, "on_each_pair's_order": {"agree": 3, "disagree": 0}}, "r²SCAN against r²SCAN+rVV10": {"on_each_member's_sign": {"agree": 3, "disagree": 0}, "on_each_pair's_order": {"agree": 3, "disagree": 0}, "mean_difference": -0.567, "mean_absolute_difference_as_percent_of_the_mean_size": 0.4, "mean_absolute_difference_in_changes_between_members_as_percent_of_their_mean_size": 2.2}, "PBEsol against r²SCAN+rVV10": {"on_each_member's_sign": {"agree": 3, "disagree": 0}, "on_each_pair's_order": {"agree": 3, "disagree": 0}, "mean_difference": -0.667, "mean_absolute_difference_as_percent_of_the_mean_size": 0.5, "mean_absolute_difference_in_changes_between_members_as_percent_of_their_mean_size": 2.2}, "LDA against r²SCAN+rVV10": {"on_each_member's_sign": {"agree": 3, "disagree": 0}, "on_each_pair's_order": {"agree": 3, "disagree": 0}, "mean_difference": 1.9, "mean_absolute_difference_as_percent_of_the_mean_size": 1.3, "mean_absolute_difference_in_changes_between_members_as_percent_of_their_mean_size": 1.5}}}]}